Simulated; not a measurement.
{"material": "amorphous Si₄₁Al₃₈Ca₂₁ oxynitride with 50% N", "nominal_atomic_percent": {"Al": 16.67, "Ca": 9.21, "N": 28.07, "O": 28.07, "Si": 17.98}, "how_its_cells_were_made": "The learned potential PET-MAD-S 1.6 cooled 6 melts of about 102 atoms (starting temperature 3600 to 4200 K) at 80 to 93 K/ps, with its pressure corrected to DFT's, to 45% of their starting temperature, and then to 300 K in a few ps. VASP, in r²SCAN+rVV10 without spin, then relaxed each glass's atoms and volume at 0 K. Springs kept the hot anions from pairing. So fast a quench leaves more disorder than a real glass has, and the composition may really crystallise or unmix.", "cell": "Number 3 of 6. One cell's values scatter about the glass's.", "atoms_in_the_cell": {"Al": 17, "Ca": 9, "N": 27, "O": 28, "Si": 17}, "structure": {"method": "A learned potential's quench, last relaxed in r²SCAN+rVV10 by our DFT code.", "cubic_cell_side_angstrom": 10.698, "positions_angstrom": {"Al": [[2.24, 5.98, 3.75], [4.05, 1.72, 8.94], [7.46, 1.3, 3.67], [1.57, 10.6, 9.7], [3.03, 2.34, 6.33], [9.06, 2.25, 0.48], [4.83, 5.38, 1.88], [6.18, 6.43, 6.39], [10.17, 2.51, 3.19], [4.05, 8.05, 4.94], [7.88, 8.18, 8.55], [0.36, 4.82, 0.07], [2.86, 10.0, 7.04], [7.08, 6.87, 3.74], [1.98, 5.18, 8.01], [6.01, 3.01, 10.62], [0.39, 8.72, 8.69]], "Ca": [[4.66, 7.73, 9.65], [0.01, 10.58, 6.0], [6.98, 10.28, 0.06], [0.72, 8.08, 1.29], [6.45, 9.93, 6.35], [8.04, 7.22, 0.92], [5.41, 4.16, 4.58], [0.49, 2.57, 8.71], [3.82, 0.23, 4.18]], "N": [[9.15, 1.59, 4.49], [4.74, 9.54, 0.7], [2.51, 7.1, 5.08], [7.37, 3.25, 6.37], [1.84, 3.64, 6.94], [9.3, 4.15, 2.8], [0.47, 5.2, 9.03], [10.27, 1.14, 1.75], [9.64, 7.62, 8.62], [7.51, 3.13, 0.92], [6.11, 0.17, 4.21], [1.31, 2.68, 2.73], [1.53, 8.7, 7.22], [0.03, 10.52, 8.71], [0.59, 6.03, 6.69], [9.8, 3.88, 5.87], [6.57, 5.38, 2.56], [2.84, 0.59, 1.88], [7.88, 0.01, 2.33], [4.25, 9.4, 6.1], [7.94, 8.83, 4.66], [9.38, 1.43, 7.27], [4.66, 2.21, 7.23], [3.53, 4.81, 3.08], [5.0, 1.42, 10.54], [8.97, 6.93, 3.2], [6.44, 8.27, 2.53]], "O": [[4.43, 6.97, 1.21], [6.29, 3.44, 8.97], [6.89, 8.08, 10.0], [1.57, 8.87, 10.1], [8.57, 1.11, 9.93], [3.02, 3.12, 9.41], [1.45, 4.47, 4.5], [3.45, 2.64, 4.59], [6.59, 7.7, 7.44], [10.3, 3.29, 10.65], [2.07, 4.82, 0.54], [8.65, 5.39, 7.73], [7.96, 9.96, 8.28], [2.2, 0.75, 6.13], [3.86, 8.67, 3.23], [3.03, 0.21, 8.68], [6.86, 2.93, 3.46], [9.47, 9.2, 0.78], [10.27, 9.45, 3.18], [5.44, 4.89, 6.86], [1.44, 1.38, 10.59], [7.58, 5.8, 5.4], [5.45, 6.9, 4.85], [10.04, 6.01, 0.91], [0.8, 6.29, 2.84], [10.55, 8.17, 5.28], [3.36, 5.67, 9.06], [4.72, 4.34, 0.38]], "Si": [[2.52, 3.5, 3.55], [9.14, 0.4, 8.56], [3.28, 4.48, 10.23], [1.38, 1.44, 1.54], [10.1, 6.09, 8.1], [8.35, 4.68, 6.3], [1.21, 7.55, 6.03], [4.11, 0.36, 0.84], [9.47, 10.32, 1.97], [0.69, 4.43, 5.97], [8.88, 2.35, 5.99], [7.58, 3.98, 2.39], [5.93, 3.37, 7.41], [7.01, 9.63, 3.43], [9.97, 5.71, 2.58], [9.43, 8.3, 4.1], [4.84, 8.39, 1.96]]}}, "density": {"method": "The volume that VASP's r²SCAN+rVV10 gave after the learned potential's quench.", "known_error": "It was 4% from the measured density (root mean square) in 45 oxide glasses and dense films.", "g_per_cm3": 2.88}, "thermal_conductivity": {"method": "Calculated by the harmonic theory of Allen and Feldman, in r²SCAN+rVV10 without spin, by our plane-wave PAW DFT code. That relaxed the cell's atoms again at its volume, to 0.003 eV/Å, and found its force constants by perturbation theory, at 500 eV and Γ. They were interpolated to 4×4×4 wavevectors, with the long-ranged forces of the Born charges. A mode's diffusivity sums its couplings to the others by the heat flux, and we gave that sum's delta function a Gaussian's standard deviation of 1.5 meV, which is four spacings of the lower half of the modes. The modes have Bose–Einstein statistics, and the structure is frozen at every temperature. Anharmonicity, the long free paths of sound waves, any electrons' heat and a film's interfaces are left out.", "known_error": "It usually reads low, and it failed its check on films. For about 55 bulk oxide glasses at room temperature, it gave a median 0.8 of the measured value, and 0.65 to 1.1 for eight in ten. About a quarter of those were measured as diffusivities, which we multiplied by our own heat capacities. For 19 oxide and nitride films the median was 0.8 too, but that range was 0.5 to 1.6, and it predicted the changes between one laboratory's films no better than assuming none. In–Zn and In–Ga–Zn oxides read 0.45 to 0.75, and no oxide of Hf or Zr could be checked. Other temperatures are nearly unchecked, and the cold values can be much lower still, as Si₃N₄'s was at 100 K.", "at_300_k_w_per_m_k": 1.09, "along_x_y_and_z_at_300_k_w_per_m_k": [1.05, 1.21, 1.03], "by_temperature_w_per_m_k": {"100 K": 0.463, "150 K": 0.703, "200 K": 0.877, "250 K": 1.0, "300 K": 1.09, "400 K": 1.21, "500 K": 1.28, "600 K": 1.33}}, "dielectric_response": {"method": "Perturbation theory in r²SCAN+rVV10 by our DFT code, on a shifted 2×2×2 mesh, with the ions' part from the harmonic modes at Γ. One soft mode can dominate that part in a cell.", "known_error": "These weren't themselves checked against measurements. In 356 oxide cells both constants were a median 2% above those of a method in VASP, whose static constant erred by about 25% against measured oxides. That one was 1.6 to 1.8 times too high for five of nine films with much La or Zr, and only 0.4 to 0.6 of the four highest measured constants, those of Nb₂O₅, SrTa₂O₆, LaLuO₃ and a bismuth borate.", "electronic_dielectric_constant": 3.35, "static_dielectric_constant": 8.83, "mean_born_charges_e": {"Al": 2.63, "Ca": 2.36, "N": -2.29, "O": -1.98, "Si": 3.01}}, "run_times": ["r²SCAN+rVV10 relaxation, perturbation theory with a field and Allen–Feldman sums in our DFT code (98 atoms): 356 s on 16 vCPUs (AMD EPYC)."]}